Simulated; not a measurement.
{"formula": "MnRuSe2", "space_group": "P-4m2", "property": "lattice thermal conductivity", "of": {"temperature_K": 600}, "method": {"name": "the phonons' Boltzmann equation with three-phonon, four-phonon and isotope scattering but none by electrons or spins, and wave-like tunnelling between branches, on forces from r²SCAN+rVV10", "program": "The DFT code, phono3py 4.13 and FourPhonon 1.3, with our own scripts for the force constants", "known_error": "In our test on six metals, against the lattice's part in published calculations that have the electrons' scattering, three came within 15% and three were about 2 to 4 times too high, and four carbides and nitrides that we checked for their high values were 4 to 9 times too high."}, "notes": ["The crystal is taken as perfectly ordered, and any mixing of its elements on one kind of site, as in a solid solution, would usually lower the conductivity, and greatly if their masses differ widely.", "The conductivity is a mean over directions, for the perfect lattice as it is at 0 K, whether or not that survives to this temperature.", "The force constants were fitted to the forces in 90 randomly displaced supercells, without the long-range forces of Born charges, which need a gap.", "Across weak bonds the value is the least sure: in three layered crystals, other random supercells moved it by 11 to 24%, and the ratio of the best direction to the worst by up to 37%.", "The forces are those of the antiferromagnetic state that was calculated, at 0 K. Heat that the spins carry is left out, and so is their scattering of phonons. That scattering would lower the lattice's part, above all where the spins are disordered.", "The strongest bonds set the cubic forces' share, which says little of a loosely held atom.", "The carriers' medians are weighted by the heat that each mode carries, and that of the free path needn't be the product of the other two. These medians follow whichever modes still carry the heat, so more scattering can raise them.", "The carriers' speed along a direction is only its part that way, and the figures that name no direction are of the mean.", "Branches are counted from the lowest at each wavevector.", "The phonons' mesh has 3,757 wavevectors, and a listed mode's share of the heat is that of all its equivalent wavevectors together. The modes nearest Γ also stand for the longer waves that the mesh misses, so their shares, and those of the lowest frequencies, depend on the mesh.", "Tunnelling between branches is in the conductivity, and is left out of the shares of the heat and of the medians.", "The heat capacity and the diffusivity too are the vibrations' alone.", "The supercells' electrons are smeared by 0.2 eV, which weakens any anomaly that comes from the Fermi surface.", "Wavevectors q are in the reciprocal axes of the conventional cell.", "The remaining notes are on the crystal's structure and ground state.", "Without a U, r²SCAN+rVV10 can turn an insulating sulfide or selenide with moments into a metal, as r²SCAN did GaV₄S₈ in our tests, though most such metals had no gap in HSE06 either.", "r²SCAN+rVV10 can give a metal moments that are too large, or that the real one lacks, and can choose the wrong order."], "caution": "Some of these results are doubtful; see the notes after them.", "values": {"conductivity_W_per_m_K": 4.4, "conductivity_by_axis_W_per_m_K": {"a": 6.0, "b": 6.0, "c": 1.0}, "isotopically_pure_conductivity_W_per_m_K": 4.4, "conductivity_in_100_nm_grains_W_per_m_K": 3.1, "conductivity_by_axis_within_one_100_nm_grain_W_per_m_K": {"a": 4.3, "b": 4.3, "c": 0.6}, "frequency_below_which_heat_is_carried_in_100_nm_grains_cm-1": {"50%": 52, "90%": 110}, "percent_of_heat_by_the_lowest_three_branches_in_100_nm_grains": 89, "lattice_thermal_diffusivity_mm2_per_s": 2.2, "isochoric_heat_capacity_MJ_per_m3_K": 1.99, "heat_carriers": {"median_free_path_nm": 26, "median_speed_km_per_s": 2.1, "median_lifetime_ps": 11, "percent_of_heat_capacity_that_carries_half_the_heat": 2.2}, "heat_carriers_along_the_best_direction": {"median_speed_km_per_s": 1.8, "median_lifetime_ps": 9.7, "percent_of_heat_capacity_that_carries_half_the_heat": 1.5}, "heat_carriers_along_the_worst_direction": {"median_speed_km_per_s": 1.2, "median_lifetime_ps": 33, "percent_of_heat_capacity_that_carries_half_the_heat": 0.22}, "frequency_below_which_heat_is_carried_cm-1": {"50%": 45, "90%": 94}, "percent_of_heat_by_frequency_cm-1": {"0 to 20": 15, "20 to 40": 31, "40 to 60": 24, "60 to 80": 15, "80 to 100": 6, "100 to 120": 3, "120 to 140": 1, "140 to 160": 0, "160 to 180": 1, "over 180": 5}, "percent_of_heat_by_branch": {"1": 23, "2": 32, "3": 37, "4": 1, "5": 1, "6": 1, "7 to 12": 4}, "modes_that_carry_the_most_heat": [{"branch": 3, "at": "q = (1/17, 0, 0)", "equivalent_wavevectors": 4, "frequency_cm-1": 19, "speed_km_per_s": 3.6, "lifetime_ps": 150, "percent_of_heat": 5.0}, {"branch": 3, "at": "q = (1/17, 0, 1/13)", "equivalent_wavevectors": 8, "frequency_cm-1": 21, "speed_km_per_s": 3.2, "lifetime_ps": 71, "percent_of_heat": 3.2}, {"branch": 3, "at": "q = (1/17, 1/17, 1/13)", "equivalent_wavevectors": 8, "frequency_cm-1": 33, "speed_km_per_s": 4.0, "lifetime_ps": 27, "percent_of_heat": 1.7}, {"branch": 2, "at": "q = (1/17, 0, 1/13)", "equivalent_wavevectors": 8, "frequency_cm-1": 17, "speed_km_per_s": 2.8, "lifetime_ps": 49, "percent_of_heat": 1.6}, {"branch": 2, "at": "q = (2/17, 1/17, 1/13)", "equivalent_wavevectors": 16, "frequency_cm-1": 26, "speed_km_per_s": 2.7, "lifetime_ps": 32, "percent_of_heat": 1.6}, {"branch": 2, "at": "q = (1/17, 0, 0)", "equivalent_wavevectors": 4, "frequency_cm-1": 16, "speed_km_per_s": 3.0, "lifetime_ps": 60, "percent_of_heat": 1.4}, {"branch": 3, "at": "q = (1/17, 1/17, 0)", "equivalent_wavevectors": 4, "frequency_cm-1": 32, "speed_km_per_s": 4.2, "lifetime_ps": 30, "percent_of_heat": 1.2}, {"branch": 2, "at": "q = (2/17, 1/17, 2/13)", "equivalent_wavevectors": 16, "frequency_cm-1": 29, "speed_km_per_s": 2.5, "lifetime_ps": 28, "percent_of_heat": 1.1}], "heat_capacity_weighted_anharmonic_linewidth_percent_of_frequency": 2.4, "cubic_forces_at_classical_thermal_displacements_percent_of_harmonic": 28, "four_phonon_percent_of_heat_carrying_phonons_scattering": 13, "tunnelling_percent_of_conductivity": 2}, "structure": {"cell": {"a": 3.812, "c": 5.62}, "sites": [["Mn", "1a", 0, 0, 0], ["Ru", "1b", 0.5, 0.5, 0], ["Se", "2g", 0, 0.5, 0.2738]], "relaxed_in": "r²SCAN+rVV10", "starting_structure": "a calculated one from the Alexandria database"}, "ground_state": {"method": "r²SCAN+rVV10", "program": "dft", "energy_above_hull_meV_per_atom": 312, "magnetic_order": "antiferromagnetic"}, "notes_on_the_results": {"notes": ["Its phonons live so long that scattering by electrons, which is left out, may well dominate. So the conductivity may be several times too high, and fall too fast with temperature.", "In r²SCAN+rVV10 the crystal has no gap, or one of under 0.1 eV. Heat that electrons carry, which is most of a good metal's, is left out, and so is their scattering of phonons. In our test, InAs, InSb and black phosphorus, whose calculated gaps are under 0.1 eV, came within 13% of their measured conductivities. Cu, TiC and θ-TaN came within 15% of the lattice's part in published calculations that have that scattering, but W was 4 times as high. Al was about 2 to 3.5 times as high as published even without it. TiN, HfN, TaC and NbC, which were checked for their high values, were 4 to 9 times as high as published lattice parts.", "The conductivity would be 17% higher without four-phonon scattering, and 6% lower in the relaxation-time approximation.", "Our own correction for the longest sound waves, which phono3py's mesh samples poorly, gives 7% of the conductivity.", "The grains' walls are taken to scatter every phonon. The conductivity in grains includes 0.09 W/(m K) of tunnelling, which was calculated again with the walls' scattering added to the modes' widths. The values by axis within one grain include tunnelling.", "By the fitted force constants, the lowest optical mode at Γ is 107 cm⁻¹, moving the atoms mostly perpendicular to c, with 82% of its kinetic energy on Se and 12% on Ru; and the lowest mode of the waves that double the cell, at Z, is 30 cm⁻¹, moving the atoms mostly perpendicular to c, with 49% of its kinetic energy on Se, 33% on Ru and 18% on Mn. Under 40 cm⁻¹ the fit can be off by tens of cm⁻¹, and can hide a weak instability. A mode can be low because its atoms are heavy, so these shares needn't show which atom is held most loosely.", "A separate calculation of its harmonic spectrum, by frozen waves, found no imaginary mode at its own wavevectors.", "The remaining notes are on the crystal's structure and ground state.", "The ground state leaves out spin–orbit coupling, which is strong on Ru, and can change or remove the moments, and with them the order and any gap."]}, "run_times": {"this_property": ["Drawing of randomly displaced supercells: 1 s on 4 vCPUs (AMD EPYC).", "r²SCAN+rVV10 single point, 94 runs (spin-polarised): from 21 s (24 atoms, 30 k-points) to 3.2 min (40 atoms, 28 k-points) on 16 vCPUs, summing to 2.1 h.", "phono3py and FourPhonon, phonon Boltzmann transport with three-phonon scattering and randomly sampled four-phonon processes, after a fit of force constants to given forces (4 atoms, 3,757 three-phonon q-points): 2.3 min on 16 vCPUs (Intel Xeon).", "Together these used 33 vCPU-hours."]}}